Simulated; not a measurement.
{"material": "amorphous Al₀.₆Y₀.₄O₁.₅ on GaAs", "family": "amorphous insulators on silicon, germanium and other cubic channels", "design": {"channel": "GaAs", "host": "Al", "guest": "Y", "share": 0.4, "nitrogen": 0}, "what": "one cell of amorphous Al₀.₆Y₀.₄O₁.₅", "formula": "Al26Y18O66", "method": "Quenched from the melt with the learned potential PET-MAD, which also gave the vibrations, and relaxed with its cell in r²SCAN (our DFT code). The gap with vibrations is from one snapshot, so its difference from the gap at rest is noisy. A gap is at Γ. It passes over one filled level for every 20 anions, and up to as many empty ones that are spread over fewer than ten atoms. The optical permittivity is from r²SCAN in VASP.", "check_against_measurements": {"summary": "This method failed its check, against internal photoemission from one group on 12 channels and photoemission from seven groups on silicon. Between channels, a change in the insulator's conduction edge over the channel's valence edge was 0.68 eV off (root mean square), where 0.5 was allowed and predicting no change gives 0.70. A change of insulator was 0.69 eV off for electrons, against 0.64, and 0.87 for holes, against 0.92. Without silica, both were about twice as far off as predicting no change. Against internal photoemission, the conduction edges of insulators other than silica lay 0.5 eV too low on silicon, on average, and 0.5 eV too high on germanium. Barriers for holes were 0.7 eV too high on average, and Al₂O₃'s and HfO₂'s on silicon 0.9 to 2.3 eV too high. Nine of the alloy channels weren't compared, SiGe among them. The channel's gap, which the barrier for electrons subtracts, is unchecked, as are the density, the permittivity and the bonds.", "properties": {}}, "caveats": ["By our own rule, a cell is partly crystallised if its cations' strongest Bragg peak is over half a perfect crystal's. Glassy ones have 0.15 to 0.4 of it, and some lie between.", "The hybrid's gaps of these glasses can miss those of real films by about 2 eV either way. Silica's is 9.9 eV against a measured 8.9 (Afanas'ev and Stesmans, 2000)."], "quench_ps": 13.8, "partly_crystallised": false, "density_g_cm3": 3.8, "optical_permittivity_zz": 3.083, "gap_ev": {"r2scan": 4.523, "hse06": 5.554, "dielectric_dependent_pbe0": 6.981, "dielectric_dependent_pbe0_with_vibrations": 6.759}, "cations": {"Al": {"anions_around": 4.385, "median_bond_angstrom": 1.782}, "Y": {"anions_around": 6.222, "median_bond_angstrom": 2.301}}, "largest_force_left_ev_angstrom": 0.032, "structure_from_learned_potential": {"lattice_angstrom": [[11.342, 0.0, 0.0], [0.0, 11.342, 0.0], [0.0, 0.0, 11.342]], "sites_fractional": [["Y", 0.4786, 0.4217, 0.1452], ["O", 0.6214, 0.2048, 0.5213], ["O", 0.5015, 0.6137, 0.1855], ["Al", 0.3319, 0.7512, 0.6426], ["Al", 0.2147, 0.2795, 0.2611], ["Y", 0.8429, 0.5164, 0.6778], ["O", 0.7698, 0.0869, 0.3674], ["Al", 0.2683, 0.8574, 0.8866], ["Al", 0.0461, 0.2774, 0.0675], ["O", 0.7948, 0.4659, 0.8693], ["Al", 0.8571, 0.6787, 0.1018], ["O", 0.9534, 0.6346, 0.9908], ["Y", 0.1338, 0.5854, 0.0026], ["Al", 0.4884, 0.3756, 0.8528], ["Al", 0.3031, 0.2719, 0.6836], ["Al", 0.5363, 0.121, 0.77], ["O", 0.6131, 0.9173, 0.2396], ["Y", 0.9731, 0.9808, 0.5121], ["Al", 0.6266, 0.5506, 0.5386], ["O", 0.2212, 0.0023, 0.9235], ["O", 0.2111, 0.4175, 0.6289], ["O", 0.9022, 0.1156, 0.6364], ["O", 0.0773, 0.388, 0.9514], ["Al", 0.161, 0.1866, 0.4693], ["O", 0.8323, 0.3556, 0.2787], ["O", 0.9979, 0.175, 0.4248], ["Al", 0.0786, 0.6797, 0.5413], ["O", 0.3823, 0.8138, 0.5138], ["O", 0.5811, 0.3817, 0.3022], ["O", 0.9933, 0.0063, 0.9393], ["O", 0.4658, 0.0377, 0.4101], ["O", 0.6742, 0.4162, 0.0916], ["O", 0.1779, 0.2478, 0.7744], ["Y", 0.6463, 0.005, 0.4854], ["Y", 0.3551, 0.0086, 0.5832], ["Y", 0.3494, 0.1447, 0.9774], ["O", 0.2189, 0.5196, 0.8397], ["O", 0.0006, 0.898, 0.7074], ["O", 0.59, 0.639, 0.4206], ["O", 0.4147, 0.634, 0.709], ["Al", 0.7773, 0.3048, 0.1373], ["O", 0.7121, 0.6493, 0.0538], ["O", 0.3441, 0.506, 0.4248], ["O", 0.1541, 0.9262, 0.1428], ["Y", 0.5532, 0.7793, 0.0734], ["Al", 0.1307, 0.3949, 0.7993], ["O", 0.5431, 0.423, 0.5652], ["O", 0.7178, 0.0992, 0.8181], ["Y", 0.7, 0.5302, 0.2938], ["O", 0.3616, 0.307, 0.2449], ["Al", 0.6962, 0.515, 0.9735], ["O", 0.7222, 0.1619, 0.0967], ["O", 0.8985, 0.3375, 0.0505], ["Al", 0.9234, 0.3784, 0.8959], ["O", 0.815, 0.7795, 0.8], ["O", 0.3655, 0.8268, 0.0084], ["Y", 0.0593, 0.0861, 0.7703], ["O", 0.7637, 0.4881, 0.487], ["O", 0.6966, 0.9342, 0.0012], ["O", 0.1525, 0.7586, 0.9137], ["O", 0.1512, 0.0625, 0.5706], ["O", 0.6582, 0.6083, 0.6788], ["O", 0.4341, 0.3207, 0.9832], ["Al", 0.6269, 0.3136, 0.6307], ["O", 0.966, 0.9668, 0.3117], ["O", 0.99, 0.4358, 0.7551], ["O", 0.1201, 0.625, 0.195], ["O", 0.8719, 0.617, 0.2435], ["O", 0.1847, 0.1336, 0.3143], ["Al", 0.4694, 0.9743, 0.2696], ["Al", 0.5491, 0.6317, 0.7863], ["Al", 0.2963, 0.5284, 0.7084], ["Y", 0.0098, 0.4868, 0.2851], ["O", 0.8984, 0.8267, 0.1221], ["O", 0.9445, 0.672, 0.6191], ["Al", 0.1025, 0.0408, 0.0424], ["Y", 0.7936, 0.9895, 0.1906], ["O", 0.3836, 0.1457, 0.7421], ["Al", 0.2072, 0.4641, 0.4807], ["O", 0.5794, 0.2755, 0.7729], ["Al", 0.8225, 0.191, 0.7424], ["O", 0.5542, 0.0018, 0.6667], ["O", 0.5581, 0.5122, 0.891], ["O", 0.3144, 0.8698, 0.7383], ["Al", 0.3073, 0.9055, 0.1296], ["Y", 0.6674, 0.8939, 0.8027], ["O", 0.0825, 0.5524, 0.4509], ["Al", 0.0322, 0.1034, 0.2873], ["O", 0.3116, 0.2171, 0.5335], ["O", 0.5249, 0.0769, 0.9195], ["Y", 0.4148, 0.6778, 0.3623], ["O", 0.7794, 0.3174, 0.655], ["O", 0.1636, 0.3369, 0.4035], ["O", 0.2128, 0.653, 0.6211], ["O", 0.1727, 0.1833, 0.0473], ["Y", 0.9711, 0.8218, 0.9097], ["O", 0.0684, 0.8043, 0.4519], ["O", 0.9275, 0.228, 0.8457], ["O", 0.5604, 0.7562, 0.8731], ["Al", 0.671, 0.0853, 0.9725], ["Y", 0.0501, 0.7982, 0.2572], ["Al", 0.8819, 0.8054, 0.6645], ["O", 0.3858, 0.3954, 0.7427], ["O", 0.394, 0.0372, 0.1435], ["O", 0.9877, 0.1329, 0.1438], ["Y", 0.8142, 0.2543, 0.4476], ["O", 0.1094, 0.3596, 0.1833], ["O", 0.7904, 0.8894, 0.5713], ["O", 0.3814, 0.8403, 0.2505], ["Y", 0.457, 0.3106, 0.4208]]}, "structure_after_r2scan": {"lattice_angstrom": [[11.638, 0.216, -0.154], [0.216, 11.247, -0.194], [-0.154, -0.194, 11.22]], "sites_fractional": [["Y", 0.4862, 0.4072, 0.1532], ["O", 0.6127, 0.2082, 0.5281], ["O", 0.5006, 0.5984, 0.1921], ["Al", 0.3116, 0.7472, 0.6451], ["Al", 0.2285, 0.2583, 0.2428], ["Y", 0.8331, 0.54, 0.6932], ["O", 0.7701, 0.0899, 0.3702], ["Al", 0.2573, 0.8442, 0.8915], ["Al", 0.0598, 0.2833, 0.069], ["O", 0.7894, 0.4641, 0.8767], ["Al", 0.8466, 0.6804, 0.0969], ["O", 0.9386, 0.6459, 0.9781], ["Y", 0.1175, 0.5991, 0.9915], ["Al", 0.482, 0.378, 0.8543], ["Al", 0.3048, 0.2589, 0.695], ["Al", 0.5464, 0.1226, 0.7744], ["O", 0.6175, 0.9027, 0.2144], ["Y", 0.9679, 0.9873, 0.4997], ["Al", 0.6178, 0.5601, 0.5473], ["O", 0.2566, 0.9863, 0.9662], ["O", 0.2012, 0.4133, 0.6263], ["O", 0.8949, 0.135, 0.6174], ["O", 0.0774, 0.3842, 0.9488], ["Al", 0.1727, 0.1806, 0.4659], ["O", 0.8304, 0.3584, 0.2856], ["O", 0.0055, 0.1919, 0.4172], ["Al", 0.0696, 0.673, 0.5321], ["O", 0.3637, 0.8054, 0.5183], ["O", 0.5779, 0.3827, 0.3195], ["O", 0.034, 0.0156, 0.9279], ["O", 0.4794, 0.0062, 0.4153], ["O", 0.6762, 0.4151, 0.0964], ["O", 0.1748, 0.2446, 0.7706], ["Y", 0.6526, 0.0155, 0.495], ["Y", 0.3647, 0.9974, 0.5884], ["Y", 0.376, 0.1362, 0.9875], ["O", 0.2072, 0.5193, 0.838], ["O", 0.9868, 0.9119, 0.6995], ["O", 0.5786, 0.6464, 0.428], ["O", 0.3957, 0.6335, 0.7202], ["Al", 0.79, 0.3108, 0.1376], ["O", 0.703, 0.6535, 0.0481], ["O", 0.3385, 0.5089, 0.4322], ["O", 0.161, 0.926, 0.1523], ["Y", 0.5308, 0.7534, 0.0852], ["Al", 0.1227, 0.3952, 0.7917], ["O", 0.5376, 0.4358, 0.5743], ["O", 0.7206, 0.1097, 0.7967], ["Y", 0.6953, 0.5305, 0.3052], ["O", 0.3736, 0.2886, 0.2387], ["Al", 0.6879, 0.5125, 0.9771], ["O", 0.7434, 0.1671, 0.0921], ["O", 0.9105, 0.3529, 0.0614], ["Al", 0.9228, 0.3823, 0.8994], ["O", 0.8146, 0.7765, 0.7811], ["O", 0.3478, 0.785, 0.0105], ["Y", 0.0531, 0.0926, 0.7548], ["O", 0.7549, 0.5031, 0.4993], ["O", 0.7639, 0.9495, 0.9717], ["O", 0.1292, 0.771, 0.9095], ["O", 0.147, 0.0626, 0.5665], ["O", 0.6407, 0.625, 0.69], ["O", 0.4402, 0.3175, 0.9832], ["Al", 0.6213, 0.3226, 0.6348], ["O", 0.9665, 0.9808, 0.2999], ["O", 0.98, 0.4396, 0.7578], ["O", 0.1014, 0.6266, 0.1855], ["O", 0.8531, 0.6094, 0.2335], ["O", 0.1885, 0.1211, 0.3116], ["Al", 0.4806, 0.9561, 0.2672], ["Al", 0.5311, 0.6368, 0.7939], ["Al", 0.2849, 0.5242, 0.7088], ["Y", 0.9984, 0.4883, 0.2701], ["O", 0.8947, 0.8255, 0.1297], ["O", 0.9428, 0.6712, 0.6111], ["Al", 0.1267, 0.0465, 0.0491], ["Y", 0.7891, 0.9873, 0.1916], ["O", 0.3905, 0.1416, 0.768], ["Al", 0.205, 0.4582, 0.4762], ["O", 0.5749, 0.2801, 0.7741], ["Al", 0.8194, 0.2045, 0.7335], ["O", 0.5533, 0.995, 0.6714], ["O", 0.55, 0.5149, 0.8944], ["O", 0.2968, 0.8694, 0.7436], ["Al", 0.3089, 0.9022, 0.1178], ["Y", 0.6614, 0.8839, 0.8095], ["O", 0.0785, 0.541, 0.4402], ["Al", 0.0374, 0.1123, 0.2813], ["O", 0.3234, 0.1957, 0.5471], ["O", 0.5575, 0.0704, 0.9245], ["Y", 0.408, 0.6747, 0.3663], ["O", 0.7696, 0.3329, 0.6573], ["O", 0.2071, 0.3204, 0.4017], ["O", 0.2002, 0.6486, 0.6184], ["O", 0.2011, 0.1894, 0.0695], ["Y", 0.9491, 0.8456, 0.914], ["O", 0.0585, 0.8004, 0.4464], ["O", 0.9207, 0.2301, 0.8451], ["O", 0.5496, 0.7641, 0.8827], ["Al", 0.7071, 0.0945, 0.9561], ["Y", 0.0535, 0.8068, 0.2508], ["Al", 0.8823, 0.8117, 0.6508], ["O", 0.3767, 0.3917, 0.7442], ["O", 0.4075, 0.0225, 0.1443], ["O", 0.0097, 0.1419, 0.1319], ["Y", 0.8177, 0.2592, 0.454], ["O", 0.117, 0.359, 0.1945], ["O", 0.7988, 0.8922, 0.5477], ["O", 0.3923, 0.8278, 0.2398], ["Y", 0.4424, 0.3222, 0.4281]]}, "run_times": ["r²SCAN and HSE06 on the channel's crystal in our DFT code (8 atoms): 46 s on 16 vCPUs (Intel Xeon).", "melt, quench and vibrations of the glass with PET-MAD, 6 runs (110 atoms): 780 to 2,327 s each on 4 vCPUs (AMD EPYC, Intel Xeon).", "r²SCAN relaxation of the glass in our DFT code, 6 runs (110 atoms): 88 to 298 s each on 16 vCPUs (AMD EPYC, Intel Xeon).", "levels of the glass in our DFT code, once with HSE06 and twice with dielectric-dependent PBE0, 6 runs (110 atoms): 151 to 569 s each on 16 vCPUs (AMD EPYC).", "melt and quench of the insulator on the channel with PET-MAD, 10 runs (245 atoms): 569 to 1,278 s each on 16 vCPUs (AMD EPYC, Intel Xeon).", "r²SCAN relaxation of the stack in our DFT code, 10 runs (245 atoms): 190 to 806 s each on 16 vCPUs (AMD EPYC, Intel Xeon)."]}